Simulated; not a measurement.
{"formula": "ScHfAu2Ga2", "space_group": "P-6m2", "property": "orbital make-up of the electronic states", "method": {"name": "r²SCAN, with Löwdin's projections of the states", "program": "our DFT code", "known_error": "In our tests on 61 crystals, our DFT code and VASP agreed within 0.05 eV on a centre and 1 point on a share nine times in ten, but another choice of orbitals often changes a share by 10 to 60% of itself, and typically moves a centre by 0.1 eV, or by 0.3 for an early metal's d and 0.7 for a metal's p."}, "notes": ["Our DFT code projects the states on free atoms' orbitals, made orthogonal by Löwdin's method, and our own script averages over energy, so counts and shares are approximate.", "A shell's centre is the mean energy of the middle 80% of its filled states, over all its element's atoms, and its marks are the means around their 10% and 90% points. Its count includes its share of the bonds, so a formally empty shell has one too.", "Energies are from the Fermi level, and states are counted down to −12 eV, or −17 for Sc 3d, Hf 5d, Ga 4s and Ga 4p. A shell may have gaps between its marks, so its centre is a mean and needn't be a level. Weight in a distant band can pull a mark far out, and the centre too.", "Densities of states are of both spins, and are converged to about 5%, except beside narrow peaks and in dips. Those at the Fermi level are averaged over about 0.1 eV, so beside a steep edge they take in its tail.", "The rest of the states lies in shells that aren't named, such as most elements' outer s, or in no orbital, as between the atoms. Most metals' empty p shells aren't projected on, so their neighbours' counts and shares take in part of that weight.", "The d shell of Sc is wide enough to take in part of the neighbours' states, so its weight in the filled states and at the Fermi level can be too high.", "These states are calculated without spin–orbit coupling, which would split Au 5d and Hf 5d."], "values": {"filled_shells": {"Sc 3d": {"electrons_per_atom": 1.8, "centre_eV": -2.22, "lower_mark_eV": -6.4, "upper_mark_eV": -0.2}, "Hf 5d": {"electrons_per_atom": 3.1, "centre_eV": -2.65, "lower_mark_eV": -7.0, "upper_mark_eV": -0.4}, "Au 5d": {"electrons_per_atom": 9.5, "centre_eV": -5.48, "lower_mark_eV": -6.4, "upper_mark_eV": -3.9}, "Ga 4s": {"electrons_per_atom": 1.2, "centre_eV": -7.16, "lower_mark_eV": -9.6, "upper_mark_eV": -2.6}, "Ga 4p": {"electrons_per_atom": 2.6, "centre_eV": -3.32, "lower_mark_eV": -7.1, "upper_mark_eV": -1.0}}, "states_at_the_fermi_level_per_eV_per_atom": 0.49, "mean_states_per_eV_per_atom_in_ranges_from_the_fermi_level": {"−1.5 to 0 eV": 0.5, "−0.3 to 0 eV": 0.44, "0 to 0.3 eV": 0.44, "0 to 1.5 eV": 0.49}, "shares_at_the_fermi_level_percent": {"Sc 3d": 34, "Hf 5d": 30, "Ga 4p": 15, "Au 5d": 6, "Ga 4s": 2, "the rest": 13}, "states_at_the_fermi_level_per_eV_per_atom_of_its_element": {"Sc 3d": 1.01, "Hf 5d": 0.89, "Au 5d": 0.085, "Ga 4s": 0.028, "Ga 4p": 0.22}}, "structure": {"cell": {"a": 4.371, "c": 6.578}, "sites": [["Sc", "1a", 0, 0, 0], ["Hf", "1b", 0, 0, 0.5], ["Au", "2h", "1/3", "2/3", 0.2296], ["Ga", "2i", "2/3", "1/3", 0.2891]], "relaxed_in": "r²SCAN", "starting_structure": "a calculated one from the Open Quantum Materials Database"}, "ground_state": {"method": "r²SCAN", "program": "our DFT code", "energy_above_hull_meV_per_atom": 20, "magnetic_order": "none"}, "notes_on_the_results": {"notes": ["Within 1.5 eV of the Fermi level the density of states, per eV and atom and averaged over about 0.1 eV, is highest (0.79) at +1.35 eV. Within 1.5 eV of the Fermi level it is lowest (0.29) at −0.55 eV."]}, "run_times": {"this_property": ["Our DFT code, r²SCAN single point with density of states (6 atoms, 486 k-points, 2,890-point k-mesh for the density of states): 53 s on 4 vCPUs (AMD EPYC)."]}}